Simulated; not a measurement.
{"series": "Exchange of Cp in MoCp(CO)3Z with NH3, in the gas", "what_changes": "the ligand Z, which stays", "about": "These values are gathered from the members' own records, and the series may have further members that aren't given here. A pair of members is compared in the methods that have both. The methods disagree on it if two put it in opposite orders, each by more than any stated margin, and it's otherwise too close to tell if one is within that margin. Signs are counted likewise. A percentage is null where the mean size is within the margin. Agreement between methods doesn't show that they're right.", "quantities": [{"quantity": "the reaction's enthalpy at 298 K, in kJ/mol", "methods_and_checks": ["Single points, in Gaussian bases, on PBE0-D3(BJ) structures, with shared vibrational and spin–orbit terms. CCSD(T) is in a triple-zeta basis, with MP2's correction to quadruple zeta. A member may never have been made. The check that follows covers only the members that are marked as within it. On 30 measured exchange enthalpies (nearly all the mean, per ligand, of replacing all of a centre's halides, methyls or hydrides with HF or water), ωB97M-V is off by a mean of 5 kJ/mol (11%), and passes the marks that were set beforehand."], "members": [{"member": "MoCpH(CO)3 (Z = H)", "ωB97M-V": 239.4, "PBE0-D3(BJ)": 223.6, "r²SCAN-D4": 213.1, "ωB97M(2)": 257.1, "CCSD(T)": 241.5}, {"member": "MoCpMe(CO)3 (Z = Me)", "ωB97M-V": 213.0, "PBE0-D3(BJ)": 200.7, "r²SCAN-D4": 186.3, "ωB97M(2)": 234.1, "CCSD(T)": 220.1}, {"member": "MoCpEt(CO)3 (Z = Et)", "ωB97M-V": 194.1, "PBE0-D3(BJ)": 181.4, "r²SCAN-D4": 169.4, "ωB97M(2)": 208.9, "CCSD(T)": 196.9}], "agreement": {"margin": 4.0, "all methods": {"on_each_member's_sign": {"agree": 3, "disagree": 0}, "on_each_pair's_order": {"agree": 3, "disagree": 0}}, "PBE0-D3(BJ) against ωB97M-V": {"on_each_member's_sign": {"agree": 3, "disagree": 0}, "on_each_pair's_order": {"agree": 3, "disagree": 0}, "mean_difference": -13.6, "mean_absolute_difference_as_percent_of_the_mean_size": 6.3, "mean_absolute_difference_in_changes_between_members_as_percent_of_their_mean_size": 7.7}, "r²SCAN-D4 against ωB97M-V": {"on_each_member's_sign": {"agree": 3, "disagree": 0}, "on_each_pair's_order": {"agree": 3, "disagree": 0}, "mean_difference": -25.9, "mean_absolute_difference_as_percent_of_the_mean_size": 12.0, "mean_absolute_difference_in_changes_between_members_as_percent_of_their_mean_size": 4.4}, "ωB97M(2) against ωB97M-V": {"on_each_member's_sign": {"agree": 3, "disagree": 0}, "on_each_pair's_order": {"agree": 3, "disagree": 0}, "mean_difference": 17.9, "mean_absolute_difference_as_percent_of_the_mean_size": 8.3, "mean_absolute_difference_in_changes_between_members_as_percent_of_their_mean_size": 13.9}, "CCSD(T) against ωB97M-V": {"on_each_member's_sign": {"agree": 3, "disagree": 0}, "on_each_pair's_order": {"agree": 3, "disagree": 0}, "mean_difference": 4.0, "mean_absolute_difference_as_percent_of_the_mean_size": 1.9, "mean_absolute_difference_in_changes_between_members_as_percent_of_their_mean_size": 11.0}}}, {"quantity": "the saddle point's enthalpy over the separate reactants at 298 K, in kJ/mol", "methods_and_checks": ["Single points, in Gaussian bases, on PBE0-D3(BJ) structures, with shared vibrational and spin–orbit terms. CCSD(T) is in a triple-zeta basis, with MP2's correction to quadruple zeta. A member may never have been made. The check that follows covers only the members that are marked as within it. A check on 9 measured activation energies (of β-hydride elimination from alkyls of B, Al and Ga, and of the decay of SiH4, Si2H6 and GeH4) missed its marks, as only 5 gave a saddle in PBE0. With ωB97M-V added for such saddles, 9 of the same cases give one, and ωB97M-V is off by a mean of 10 kJ/mol (6.3%), and most on Si2H6, whose saddle lies under its products. Its changes between like molecules are 83% off, and too few are clear for a verdict. Any complex of the two reactants isn't calculated here. Where a Lewis acid meets a base such as NH3 or H2O, the barrier from their complex can be higher by 100 kJ/mol or more."], "members": [{"member": "MoCpH(CO)3 (Z = H)", "note": "In enthalpy the saddle lies below the separate products, so parting those takes more than this barrier.", "ωB97M-V": 215.7, "PBE0-D3(BJ)": 187.6, "r²SCAN-D4": 169.2, "ωB97M(2)": 215.0, "CCSD(T)": 208.1}, {"member": "MoCpMe(CO)3 (Z = Me)", "ωB97M-V": 224.2, "PBE0-D3(BJ)": 197.7, "r²SCAN-D4": 186.8, "ωB97M(2)": 233.9, "CCSD(T)": 226.1}, {"member": "MoCpEt(CO)3 (Z = Et)", "note": "In enthalpy the saddle lies below the separate products, so parting those takes more than this barrier.", "ωB97M-V": 193.6, "PBE0-D3(BJ)": 174.3, "r²SCAN-D4": 160.7, "ωB97M(2)": 200.7, "CCSD(T)": 195.1}], "agreement": {"margin": 4.0, "all methods": {"on_each_member's_sign": {"agree": 3, "disagree": 0}, "on_each_pair's_order": {"agree": 3, "disagree": 0}}, "PBE0-D3(BJ) against ωB97M-V": {"on_each_member's_sign": {"agree": 3, "disagree": 0}, "on_each_pair's_order": {"agree": 3, "disagree": 0}, "mean_difference": -24.6, "mean_absolute_difference_as_percent_of_the_mean_size": 11.7, "mean_absolute_difference_in_changes_between_members_as_percent_of_their_mean_size": 28.8}, "r²SCAN-D4 against ωB97M-V": {"on_each_member's_sign": {"agree": 3, "disagree": 0}, "on_each_pair's_order": {"agree": 3, "disagree": 0}, "mean_difference": -38.9, "mean_absolute_difference_as_percent_of_the_mean_size": 18.4, "mean_absolute_difference_in_changes_between_members_as_percent_of_their_mean_size": 44.4}, "ωB97M(2) against ωB97M-V": {"on_each_member's_sign": {"agree": 3, "disagree": 0}, "on_each_pair's_order": {"agree": 3, "disagree": 0}, "mean_difference": 5.37, "mean_absolute_difference_as_percent_of_the_mean_size": 2.8, "mean_absolute_difference_in_changes_between_members_as_percent_of_their_mean_size": 34.0}, "CCSD(T) against ωB97M-V": {"on_each_member's_sign": {"agree": 3, "disagree": 0}, "on_each_pair's_order": {"agree": 3, "disagree": 0}, "mean_difference": -1.4, "mean_absolute_difference_as_percent_of_the_mean_size": 1.7, "mean_absolute_difference_in_changes_between_members_as_percent_of_their_mean_size": 31.0}}}]}